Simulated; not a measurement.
{"material": "amorphous Al₀.₇Ga₀.₃O₁.₅ on Si", "family": "amorphous insulators on silicon, germanium and other cubic channels", "design": {"channel": "Si", "host": "Al", "guest": "Ga", "share": 0.3, "nitrogen": 0}, "what": "one cell of amorphous Al₀.₇Ga₀.₃O₁.₅", "formula": "Al35Ga15O75", "method": "Quenched from the melt with the learned potential PET-MAD, which also gave the vibrations, and relaxed with its cell in r²SCAN (our DFT code). The gap with vibrations is from one snapshot, so its difference from the gap at rest is noisy. A gap is at Γ. It passes over one filled level for every 20 anions, and up to as many empty ones that are spread over fewer than ten atoms. Our DFT code is version 0.2.0, and VASP is version 6.6.1, in our patched build r10. PET-MAD gives forces in two ways, as the gradient of its energy and by a quicker direct prediction, which needn't agree with it. This cell was quenched with the gradient, and the glasses in the method's own check against measurements with the direct forces. The optical permittivity is from r²SCAN in VASP.", "check_against_measurements": {"summary": "This method failed its check, against internal photoemission from one group on 12 channels and photoemission from seven groups on silicon. Between channels, a change in the insulator's conduction edge over the channel's valence edge was 0.68 eV off (root mean square), where 0.5 was allowed and predicting no change gives 0.70. A change of insulator was 0.69 eV off for electrons, against 0.64, and 0.87 for holes, against 0.92. Without silica, both were about twice as far off as predicting no change. Against internal photoemission, the conduction edges of insulators other than silica lay 0.5 eV too low on silicon, on average, and 0.5 eV too high on germanium. Barriers for holes were 0.7 eV too high on average, and Al₂O₃'s and HfO₂'s on silicon 0.9 to 2.3 eV too high. Nine of the alloy channels weren't compared, SiGe among them. The channel's gap, which the barrier for electrons subtracts, is unchecked, as are the density, the permittivity and the bonds.", "properties": {}}, "caveats": ["By our own rule, a cell is partly crystallised if its cations' strongest Bragg peak is over half a perfect crystal's. Glassy ones have 0.15 to 0.4 of it, and some lie between.", "The hybrid's gaps of these glasses can miss those of real films by about 2 eV either way. Silica's is 9.9 eV against a measured 8.9 (Afanas'ev and Stesmans, 2000)."], "quench_ps": 13.8, "partly_crystallised": false, "density_g_cm3": 3.467, "optical_permittivity_zz": 2.799, "gap_ev": {"r2scan": 3.338, "hse06": 4.455, "dielectric_dependent_pbe0": 6.279, "dielectric_dependent_pbe0_with_vibrations": 6.145}, "cations": {"Al": {"anions_around": 4.314, "median_bond_angstrom": 1.791}, "Ga": {"anions_around": 4.333, "median_bond_angstrom": 1.885}}, "largest_force_left_ev_angstrom": 0.046, "structure_from_learned_potential": {"lattice_angstrom": [[11.545, 0.0, 0.0], [0.0, 11.545, 0.0], [0.0, 0.0, 11.545]], "sites_fractional": [["O", 0.9991, 0.2475, 0.81], ["O", 0.0508, 0.6104, 0.2299], ["Ga", 0.5797, 0.5392, 0.3232], ["O", 0.7592, 0.25, 0.1801], ["Al", 0.1325, 0.3001, 0.223], ["O", 0.5231, 0.4603, 0.1847], ["O", 0.3103, 0.8446, 0.7435], ["Al", 0.7104, 0.6821, 0.529], ["Al", 0.9678, 0.8657, 0.9434], ["O", 0.6117, 0.7583, 0.0309], ["O", 0.6691, 0.0589, 0.6547], ["O", 0.7218, 0.4168, 0.7995], ["Ga", 0.7796, 0.1024, 0.1111], ["Al", 0.4219, 0.7621, 0.6752], ["O", 0.161, 0.194, 0.9875], ["Al", 0.959, 0.2815, 0.6652], ["O", 0.2005, 0.1168, 0.5283], ["Ga", 0.3049, 0.4447, 0.3832], ["O", 0.8866, 0.0064, 0.1674], ["Al", 0.4065, 0.9785, 0.7485], ["O", 0.7579, 0.8358, 0.5276], ["O", 0.5644, 0.9242, 0.2295], ["O", 0.7635, 0.7521, 0.1716], ["Al", 0.6626, 0.3344, 0.6728], ["O", 0.7307, 0.6372, 0.6663], ["O", 0.0226, 0.9272, 0.5075], ["Al", 0.2949, 0.19, 0.6187], ["O", 0.1333, 0.9196, 0.2761], ["O", 0.41, 0.3219, 0.3904], ["O", 0.8485, 0.3722, 0.9703], ["O", 0.1624, 0.3508, 0.36], ["Al", 0.6077, 0.3596, 0.889], ["Al", 0.6101, 0.8909, 0.5464], ["O", 0.3407, 0.3395, 0.595], ["O", 0.9166, 0.1894, 0.0462], ["O", 0.5735, 0.455, 0.6298], ["Al", 0.1825, 0.8926, 0.8205], ["Al", 0.2942, 0.2513, 0.0301], ["O", 0.0109, 0.8258, 0.091], ["O", 0.2514, 0.5177, 0.7764], ["Al", 0.8797, 0.2351, 0.9014], ["O", 0.6593, 0.3954, 0.3345], ["Ga", 0.1272, 0.1388, 0.8345], ["Ga", 0.804, 0.1282, 0.5798], ["O", 0.2287, 0.2369, 0.7517], ["O", 0.3514, 0.6921, 0.5605], ["Al", 0.4655, 0.9563, 0.3379], ["O", 0.1662, 0.7229, 0.3975], ["Ga", 0.0455, 0.0987, 0.075], ["O", 0.4033, 0.1407, 0.0206], ["Al", 0.3409, 0.9992, 0.9976], ["O", 0.7247, 0.5952, 0.4044], ["Al", 0.2134, 0.0456, 0.2577], ["Al", 0.9621, 0.536, 0.1413], ["O", 0.0749, 0.3706, 0.6195], ["O", 0.7959, 0.1288, 0.8437], ["O", 0.2924, 0.0206, 0.8567], ["O", 0.3366, 0.3933, 0.9999], ["O", 0.6539, 0.0765, 0.0201], ["O", 0.9513, 0.5339, 0.7954], ["O", 0.4145, 0.1017, 0.6526], ["Al", 0.3974, 0.2202, 0.2815], ["Al", 0.839, 0.5104, 0.8943], ["O", 0.8395, 0.4628, 0.2006], ["O", 0.966, 0.1416, 0.6027], ["O", 0.7179, 0.6054, 0.9043], ["Al", 0.0824, 0.0449, 0.5872], ["Ga", 0.3656, 0.5048, 0.8797], ["O", 0.1174, 0.0092, 0.7319], ["O", 0.5769, 0.2575, 0.5517], ["O", 0.3668, 0.6112, 0.0049], ["Ga", 0.8048, 0.4633, 0.3583], ["Ga", 0.0707, 0.4257, 0.4682], ["O", 0.2852, 0.2734, 0.1842], ["Al", 0.3211, 0.7515, 0.0274], ["Al", 0.8772, 0.331, 0.1185], ["Al", 0.6534, 0.0923, 0.8196], ["O", 0.5962, 0.3107, 0.0305], ["O", 0.5502, 0.0084, 0.4598], ["O", 0.2372, 0.9976, 0.1113], ["O", 0.4513, 0.532, 0.4304], ["Ga", 0.5446, 0.8269, 0.9075], ["O", 0.8068, 0.0503, 0.4474], ["O", 0.9205, 0.417, 0.4467], ["Al", 0.7661, 0.7085, 0.0099], ["Al", 0.6244, 0.3345, 0.1941], ["O", 0.0865, 0.685, 0.618], ["Al", 0.4472, 0.7084, 0.4244], ["Ga", 0.3858, 0.4969, 0.1199], ["O", 0.8243, 0.834, 0.9473], ["O", 0.5688, 0.7422, 0.5111], ["O", 0.8047, 0.2822, 0.6318], ["Ga", 0.0187, 0.6622, 0.7528], ["O", 0.2064, 0.8309, 0.967], ["O", 0.5928, 0.2372, 0.7948], ["O", 0.5385, 0.9817, 0.8453], ["O", 0.4189, 0.8666, 0.0073], ["O", 0.4973, 0.893, 0.6493], ["O", 0.5157, 0.4765, 0.8552], ["O", 0.2048, 0.5165, 0.4894], ["O", 0.5087, 0.7097, 0.7937], ["Al", 0.6092, 0.7885, 0.1849], ["Al", 0.5457, 0.1126, 0.5729], ["Al", 0.1544, 0.8628, 0.1206], ["O", 0.533, 0.6862, 0.2779], ["Al", 0.868, 0.9161, 0.4584], ["O", 0.53, 0.2093, 0.2115], ["O", 0.3857, 0.8383, 0.3799], ["O", 0.2878, 0.5313, 0.2449], ["O", 0.1003, 0.1483, 0.2223], ["O", 0.0405, 0.0058, 0.9454], ["O", 0.3553, 0.0749, 0.3098], ["O", 0.0448, 0.8019, 0.8246], ["Al", 0.1883, 0.6499, 0.2607], ["Al", 0.4815, 0.3837, 0.5285], ["O", 0.9245, 0.828, 0.345], ["O", 0.2492, 0.7483, 0.1623], ["Al", 0.072, 0.8419, 0.3891], ["Ga", 0.2173, 0.3908, 0.6941], ["Al", 0.5457, 0.1689, 0.0636], ["Al", 0.2049, 0.6621, 0.5352], ["Ga", 0.6276, 0.5756, 0.7674], ["Ga", 0.8852, 0.8496, 0.1904], ["O", 0.8952, 0.6002, 0.0217], ["O", 0.029, 0.3789, 0.1425]]}, "structure_after_r2scan": {"lattice_angstrom": [[11.4, -0.156, 0.005], [-0.156, 11.452, -0.002], [0.005, -0.002, 11.705]], "sites_fractional": [["O", 0.9947, 0.2449, 0.8147], ["O", 0.0543, 0.622, 0.2226], ["Ga", 0.582, 0.5403, 0.3235], ["O", 0.7609, 0.2519, 0.1882], ["Al", 0.1311, 0.2983, 0.2236], ["O", 0.528, 0.4629, 0.1816], ["O", 0.3086, 0.8418, 0.7428], ["Al", 0.7143, 0.6874, 0.5319], ["Al", 0.9614, 0.8652, 0.9385], ["O", 0.6066, 0.7543, 0.033], ["O", 0.6697, 0.0607, 0.641], ["O", 0.7261, 0.4134, 0.8], ["Ga", 0.7786, 0.1004, 0.1273], ["Al", 0.4218, 0.7606, 0.6777], ["O", 0.1594, 0.1923, 0.9893], ["Al", 0.9577, 0.2783, 0.6726], ["O", 0.202, 0.1205, 0.5331], ["Ga", 0.3039, 0.443, 0.3833], ["O", 0.8949, 0.0059, 0.1686], ["Al", 0.4068, 0.9779, 0.7478], ["O", 0.7614, 0.8448, 0.5302], ["O", 0.5629, 0.9212, 0.2336], ["O", 0.7624, 0.7517, 0.1689], ["Al", 0.6643, 0.3385, 0.6708], ["O", 0.7361, 0.6452, 0.6689], ["O", 0.0257, 0.9284, 0.5031], ["Al", 0.2958, 0.1927, 0.6254], ["O", 0.1321, 0.9113, 0.2706], ["O", 0.4072, 0.3201, 0.3933], ["O", 0.8487, 0.3734, 0.9752], ["O", 0.1599, 0.3464, 0.3605], ["Al", 0.6071, 0.3553, 0.8862], ["Al", 0.612, 0.8966, 0.548], ["O", 0.3431, 0.3432, 0.6001], ["O", 0.9129, 0.1897, 0.0498], ["O", 0.5783, 0.4604, 0.6292], ["Al", 0.1813, 0.8901, 0.8186], ["Al", 0.2943, 0.25, 0.0335], ["O", 0.0066, 0.8256, 0.0837], ["O", 0.2527, 0.5192, 0.7803], ["Al", 0.8751, 0.2348, 0.908], ["O", 0.6594, 0.3976, 0.3347], ["Ga", 0.1227, 0.1364, 0.8388], ["Ga", 0.8051, 0.1357, 0.5615], ["O", 0.2273, 0.2377, 0.7555], ["O", 0.353, 0.6888, 0.5628], ["Al", 0.4621, 0.9533, 0.3382], ["O", 0.1659, 0.7198, 0.3987], ["Ga", 0.0377, 0.0936, 0.0762], ["O", 0.4035, 0.1412, 0.0206], ["Al", 0.339, 0.9996, 0.9944], ["O", 0.7297, 0.5996, 0.4088], ["Al", 0.2105, 0.0417, 0.2505], ["Al", 0.9628, 0.5422, 0.1393], ["O", 0.0742, 0.3686, 0.6221], ["O", 0.7854, 0.1293, 0.852], ["O", 0.2933, 0.0194, 0.8548], ["O", 0.3373, 0.3934, 0.0031], ["O", 0.6504, 0.0613, 0.0487], ["O", 0.9521, 0.5295, 0.7978], ["O", 0.4149, 0.1025, 0.6532], ["Al", 0.3957, 0.2202, 0.2833], ["Al", 0.8376, 0.5089, 0.8961], ["O", 0.8394, 0.4679, 0.2008], ["O", 0.964, 0.139, 0.606], ["O", 0.715, 0.6019, 0.9053], ["Al", 0.083, 0.0447, 0.5896], ["Ga", 0.3665, 0.5038, 0.8834], ["O", 0.1154, 0.0071, 0.7322], ["O", 0.5773, 0.2621, 0.5483], ["O", 0.3704, 0.6113, 0.006], ["Ga", 0.8072, 0.4687, 0.3579], ["Ga", 0.0705, 0.4176, 0.471], ["O", 0.2854, 0.2734, 0.1857], ["Al", 0.3247, 0.752, 0.0239], ["Al", 0.8781, 0.3327, 0.1212], ["Al", 0.6514, 0.0953, 0.7977], ["O", 0.6013, 0.3055, 0.0272], ["O", 0.5471, 0.0092, 0.4578], ["O", 0.2337, 0.9957, 0.1063], ["O", 0.4536, 0.5314, 0.4323], ["Ga", 0.5523, 0.8312, 0.9089], ["O", 0.8139, 0.0567, 0.432], ["O", 0.9196, 0.4142, 0.444], ["Al", 0.762, 0.7065, 0.0101], ["Al", 0.6266, 0.3375, 0.1939], ["O", 0.0865, 0.6843, 0.6186], ["Al", 0.4497, 0.7064, 0.4276], ["Ga", 0.3878, 0.4981, 0.1212], ["O", 0.8155, 0.8326, 0.9404], ["O", 0.5721, 0.7452, 0.5122], ["O", 0.8052, 0.2834, 0.6288], ["Ga", 0.0153, 0.6605, 0.7502], ["O", 0.2067, 0.8267, 0.964], ["O", 0.5892, 0.2379, 0.7844], ["O", 0.5434, 0.9845, 0.8407], ["O", 0.422, 0.8715, 0.0022], ["O", 0.4971, 0.8939, 0.6488], ["O", 0.5156, 0.4715, 0.8522], ["O", 0.2048, 0.5139, 0.4895], ["O", 0.5113, 0.7118, 0.7945], ["Al", 0.6076, 0.7882, 0.1848], ["Al", 0.5417, 0.1161, 0.566], ["Al", 0.1533, 0.856, 0.1153], ["O", 0.5341, 0.6859, 0.2814], ["Al", 0.8711, 0.9213, 0.4537], ["O", 0.5276, 0.2133, 0.2116], ["O", 0.3829, 0.8324, 0.3824], ["O", 0.2904, 0.5319, 0.2472], ["O", 0.0987, 0.1449, 0.2204], ["O", 0.0348, 0.0072, 0.942], ["O", 0.3525, 0.0713, 0.3069], ["O", 0.0407, 0.8005, 0.8235], ["Al", 0.1948, 0.6535, 0.2611], ["Al", 0.4822, 0.3886, 0.5287], ["O", 0.9223, 0.826, 0.3452], ["O", 0.2553, 0.7495, 0.1588], ["Al", 0.0724, 0.8385, 0.388], ["Ga", 0.2181, 0.3921, 0.6973], ["Al", 0.5479, 0.1642, 0.0686], ["Al", 0.2042, 0.6603, 0.5347], ["Ga", 0.6289, 0.5785, 0.7668], ["Ga", 0.8892, 0.8472, 0.1916], ["O", 0.8942, 0.6031, 0.0205], ["O", 0.0304, 0.3822, 0.146]]}, "run_times": ["r²SCAN and HSE06 on the channel's crystal in our DFT code (8 atoms): 26 s on 16 vCPUs (Intel Xeon).", "melt and quench of the insulator on the channel with PET-MAD, 10 runs (239 atoms): 629 to 1,143 s each on 16 vCPUs (AMD EPYC, Intel Xeon).", "r²SCAN relaxation of the stack in our DFT code, 10 runs (239 atoms): 97 to 229 s each on 16 vCPUs (Intel Xeon).", "melt, quench and vibrations of the glass with PET-MAD, on its energy's gradient, 6 runs (125 atoms): 5,572 to 5,765 s each on 4 vCPUs (AMD EPYC).", "r²SCAN relaxation of the glass in our DFT code, 6 runs (125 atoms): 160 to 303 s each on 16 vCPUs (AMD EPYC, Intel Xeon).", "levels of the glass in our DFT code, once with HSE06 and twice with dielectric-dependent PBE0, 6 runs (125 atoms): 225 to 389 s each on 16 vCPUs (AMD EPYC, Intel Xeon)."]}